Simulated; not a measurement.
{"material": "amorphous SiO₂/largely crystalline HfO₂ with an oxide layer of 75% Tb and 25% Sc", "family": "dipole layers between amorphous silica and largely crystalline hafnia", "design": {"dopant": "Sc", "codopant": "Tb", "share": 75}, "added_cations_1e14_per_cm2": {"Sc": 1.81, "Tb": 5.44}, "method": "Learned potentials made this structure. NEP89 quenched the two films, and PET-MAD relaxed them, and then, with every mass set to 25 u, melted the middle of the stack at 5000 K, held it at 3200 K for 4.5 ps, cooled it to 1400 K in 9 ps and then to 100 K, and relaxed it. r²SCAN in our DFT code at 500 eV (PAW, Γ point, dipole correction) then relaxed it for up to 12 steps, towards 0.12 eV/Å. Atoms tagged 0 stayed where the potentials put them, and those tagged 2 moved as one body. The undoped stacks' and crystalline oxides' values were calculated beforehand in our DFT code, with the same PAW files. A threshold shift is the vacuum step of a blank, which is the same stack with a layer of HfO₂, less this stack's. The learned potential is poor for open 4f shells, so it melted Y in place of Tb, and only the DFT relaxation tells the two apart. There Tb is trivalent, with its 4f electrons held in the core, so their levels are left out of the gap.", "check_against_measurements": "This method missed its check: for six elements, differences between mean shifts were 0.32 V off, where 0.25 was allowed and predicting no change gives 0.44. That supports a large change's direction, and not its size. The other quantities are unchecked. Measured with Sc alone, in other stacks: −0.05 V for a whole film of its oxide, with fixed charge taken out (Adachi et al., ECS Transactions 11(4), 157, 2007). No measured shift was compared for Tb.", "limits": "There is no silicon channel, gate metal or fixed charge, and the layer was put at the interface by hand. The potentials have no explicit long-range electrostatics. PET-MAD's energies favour large dipoles more than r²SCAN's do, so it probably exaggerates differences between layers. The slab's free faces can set its gap. The melt's height is fixed by an assumed volume for each oxide, which the added thickness mostly repeats.", "note": "This is one small glass. Its step scatters from glass to glass by 0.6 to 1.2 V, depending on the layer, so only the mean of many is a prediction. A state's shares are as our DFT code divides it among the atoms, and another division would give other shares.", "caution": "Some of these results are doubtful; see the notes after them.", "zero_of_the_shifts": "The blank only adds HfO₂ to HfO₂, which should shift nothing, yet its vacuum step lies 0.26 ± 0.05 V from that of the stack with no layer, for an unknown cause. So the zero of these shifts is unsure by about that much, and those from the blank were mostly more negative than the measured ones. This layer's mean shift is negative from the blank and positive from the stack with no layer, so the calculation doesn't show which way it moves a threshold.", "threshold_shift_of_all_cells_V": {"mean": -0.254, "standard_error": 0.078, "cells": 127, "mean_from_the_stack_with_no_layer": 0.014}, "r2SCAN": {"vacuum_step_hafnia_less_silica_eV": -1.667, "slab_gap_eV": 3.218, "highest_filled_state_shares": {"Si": 0.07, "O": 0.92, "Hf": 0.0, "Tb": 0.0, "Sc": 0.0}, "lowest_empty_state_shares": {"Si": 0.0, "O": 0.41, "Hf": 0.58, "Tb": 0.01, "Sc": 0.01}, "threshold_shift_V": 0.249, "largest_force_left_eV_per_angstrom": 0.083, "dopants": {"Sc": {"effective_coordination_number": 4.64, "oxygen_bond_angstrom": 2.083, "share_of_its_oxygens_on_Si": 0.33, "share_of_its_oxygens_on_Hf": 0.56}, "Tb": {"effective_coordination_number": 5.69, "oxygen_bond_angstrom": 2.31, "share_of_its_oxygens_on_Si": 0.41, "share_of_its_oxygens_on_Hf": 0.63}}, "Si_O_Si_bridges": 43, "oxygens_on_one_Si": 10, "O_O_bonds": 0}, "structure_from_the_learned_potentials": {"cell_angstrom": [10.5, 10.5, 29.0], "elements": "Si O O Si Si Si Si O O Si Si O Si O O O O O O Si O O Si O O O O Si O Si O Si O O O O O O Si O O O Si O Si O Si Si O Si O Si Si O O Si O O O O O O O Si O Si O O O O O O O O O Hf Hf Hf O O O Hf O Hf O Hf O Hf Hf Hf O O O Hf O O Hf Hf O O Hf Hf O O O Hf O O Hf O O Hf O O O O O Hf Hf O O Hf O O Hf O O Hf Hf O O O O O O O O O O O Hf O O O Tb O Tb O Tb O Tb O Tb O Sc O Sc O O O Tb O O O", "tags": "00011000001101010111011001100101111101110100111110001101111001001010101012121222221222212211211211212121112211121121212211221222211121121121112211111111111111111111", "positions_angstrom": [[0.76, 0.581, 5.849], [4.452, 4.374, 8.015], [8.65, 3.185, 6.738], [3.61, 0.676, 13.686], [9.749, 5.16, 10.401], [4.683, 7.5, 6.549], [5.706, 1.906, 5.942], [0.191, 9.733, 6.556], [2.17, 0.05, 5.197], [8.631, 1.666, 6.149], [5.951, 8.504, 9.941], [4.55, 7.751, 10.314], [9.533, 9.768, 7.699], [1.562, 6.88, 12.105], [4.379, 6.017, 5.936], [0.38, 4.596, 11.486], [1.183, 1.844, 6.775], [1.391, 1.122, 10.598], [6.797, 0.687, 12.269], [9.62, 1.948, 14.805], [5.341, 3.475, 5.677], [5.687, 9.899, 9.095], [8.266, 1.335, 12.285], [3.704, 10.429, 7.452], [3.813, 7.754, 7.905], [0.134, 6.844, 18.322], [10.195, 6.739, 10.227], [9.352, 4.511, 7.342], [2.787, 3.875, 6.038], [1.096, 5.433, 12.76], [4.206, 8.718, 5.558], [6.99, 4.028, 11.396], [10.268, 10.046, 9.105], [8.059, 2.941, 12.23], [8.899, 0.935, 13.76], [6.479, 8.803, 11.455], [7.197, 1.58, 5.399], [4.71, 9.925, 13.339], [3.304, 4.2, 9.211], [7.08, 9.188, 14.038], [8.646, 0.603, 7.392], [3.225, 3.398, 10.643], [1.56, 3.396, 6.986], [2.054, 3.38, 8.531], [3.336, 7.296, 9.369], [2.424, 10.19, 14.214], [0.862, 7.709, 10.876], [2.877, 1.799, 10.804], [1.969, 8.064, 9.748], [7.62, 7.162, 7.697], [9.89, 1.242, 5.156], [4.726, 0.668, 8.482], [6.274, 9.724, 12.774], [3.312, 1.45, 12.31], [8.622, 8.436, 7.694], [0.132, 0.073, 10.582], [6.948, 7.38, 9.217], [3.883, 1.169, 9.72], [3.615, 4.182, 16.46], [9.582, 4.357, 8.938], [0.354, 4.46, 6.707], [0.373, 9.172, 11.412], [4.675, 0.869, 5.222], [4.265, 4.461, 6.391], [9.324, 0.821, 11.191], [3.661, 10.243, 5.827], [2.975, 5.736, 9.582], [8.454, 5.859, 7.113], [8.301, 5.142, 11.213], [5.608, 1.663, 7.559], [6.344, 4.557, 15.634], [6.298, 7.531, 6.81], [2.702, 5.169, 19.437], [6.581, 1.506, 23.842], [6.549, 1.51, 20.349], [5.143, 1.504, 22.316], [7.206, 3.027, 16.634], [10.398, 5.0, 22.312], [6.255, 10.253, 22.029], [9.026, 4.999, 23.78], [3.729, 6.76, 21.836], [10.393, 1.504, 22.313], [8.148, 6.666, 15.051], [5.14, 8.506, 22.322], [3.727, 10.258, 21.833], [7.728, 10.253, 23.414], [8.987, 3.244, 21.828], [1.54, 6.882, 19.856], [7.731, 6.752, 23.414], [7.731, 3.249, 23.412], [5.247, 6.464, 18.059], [0.261, 8.414, 20.273], [3.77, 8.51, 23.794], [9.649, 5.006, 18.402], [4.041, 1.793, 14.786], [8.981, 6.754, 21.829], [4.541, 8.566, 18.152], [7.046, 3.39, 19.946], [1.329, 8.505, 23.841], [8.501, 0.106, 18.588], [2.478, 6.754, 23.418], [6.518, 6.641, 16.163], [6.264, 3.253, 22.02], [0.324, 4.984, 20.192], [1.815, 1.506, 16.827], [1.725, 3.336, 19.906], [1.014, 3.252, 22.021], [6.586, 5.0, 23.842], [10.219, 1.436, 18.269], [8.584, 3.178, 15.1], [5.553, 8.382, 20.072], [2.48, 3.252, 23.415], [5.245, 10.437, 18.556], [7.83, 6.075, 17.754], [1.007, 6.754, 22.028], [2.847, 7.97, 18.937], [1.005, 10.255, 22.027], [6.831, 6.611, 19.553], [2.476, 10.255, 23.418], [9.022, 8.504, 23.784], [5.566, 4.892, 20.167], [6.836, 10.128, 19.773], [3.771, 1.505, 23.79], [3.736, 3.251, 21.832], [4.252, 4.545, 18.346], [6.256, 6.755, 22.03], [1.334, 5.002, 23.841], [10.392, 8.505, 22.314], [5.147, 5.002, 22.317], [7.983, 8.29, 19.576], [9.587, 8.71, 16.476], [0.34, 1.767, 20.139], [8.977, 10.255, 21.827], [3.353, 2.731, 18.89], [8.519, 3.04, 18.284], [6.582, 8.503, 23.844], [6.354, 8.519, 16.899], [5.916, 3.314, 18.201], [1.329, 1.508, 23.842], [8.147, 5.089, 19.962], [9.703, 8.734, 18.588], [0.613, 3.405, 18.173], [3.775, 5.003, 23.786], [9.021, 1.499, 23.787], [4.058, 1.314, 17.058], [9.608, 1.045, 16.181], [1.5, 3.604, 15.974], [1.565, 7.838, 15.362], [4.484, 4.586, 14.268], [0.536, 2.488, 14.404], [7.714, 9.966, 15.884], [3.568, 9.493, 16.565], [8.283, 4.943, 13.75], [2.313, 4.8, 13.652], [10.24, 6.88, 15.588], [10.347, 5.786, 13.762], [3.386, 8.354, 14.822], [0.578, 10.153, 18.212], [6.465, 1.301, 16.273], [6.196, 3.534, 10.189], [1.142, 10.005, 16.059], [6.254, 4.664, 12.76], [10.312, 5.076, 16.443], [4.745, 6.748, 14.998]]}, "structure_after_r2SCAN": {"cell_angstrom": [10.5, 10.5, 29.0], "elements": "Si O O Si Si Si Si O O Si Si O Si O O O O O O Si O O Si O O O O Si O Si O Si O O O O O O Si O O O Si O Si O Si Si O Si O Si Si O O Si O O O O O O O Si O Si O O O O O O O O O Hf Hf Hf O O O Hf O Hf O Hf O Hf Hf Hf O O O Hf O O Hf Hf O O Hf Hf O O O Hf O O Hf O O Hf O O O O O Hf Hf O O Hf O O Hf O O Hf Hf O O O O O O O O O O O Hf O O O Tb O Tb O Tb O Tb O Tb O Sc O Sc O O O Tb O O O", "tags": "00011000001101010111011001100101111101110100111110001101111001001010101012121222221222212211211211212121112211121121212211221222211121121121112211111111111111111111", "positions_angstrom": [[0.76, 0.581, 5.849], [4.452, 4.374, 8.015], [8.65, 3.185, 6.738], [3.683, 0.679, 13.54], [9.817, 5.208, 10.337], [4.683, 7.5, 6.549], [5.706, 1.906, 5.942], [0.191, 9.733, 6.556], [2.17, 0.05, 5.197], [8.631, 1.666, 6.149], [5.955, 8.487, 9.912], [4.554, 7.744, 10.326], [9.533, 9.768, 7.699], [1.65, 6.929, 11.995], [4.379, 6.017, 5.936], [0.485, 4.624, 11.354], [1.183, 1.844, 6.775], [1.392, 1.172, 10.562], [6.811, 0.697, 12.135], [9.77, 1.955, 14.545], [5.341, 3.475, 5.677], [5.673, 9.893, 9.097], [8.269, 1.361, 12.121], [3.704, 10.429, 7.452], [3.813, 7.754, 7.905], [0.29, 6.872, 18.026], [10.235, 6.795, 10.164], [9.352, 4.511, 7.342], [2.787, 3.875, 6.038], [1.195, 5.468, 12.613], [4.206, 8.718, 5.558], [7.063, 4.077, 11.221], [10.32, 10.018, 9.073], [8.071, 2.958, 12.069], [8.943, 0.949, 13.575], [6.555, 8.768, 11.394], [7.197, 1.58, 5.399], [4.766, 9.925, 13.184], [3.296, 4.234, 9.185], [7.123, 9.213, 13.94], [8.646, 0.603, 7.392], [3.253, 3.448, 10.619], [1.56, 3.396, 6.986], [2.054, 3.38, 8.531], [3.337, 7.321, 9.363], [2.486, 10.181, 13.984], [0.89, 7.775, 10.815], [2.876, 1.854, 10.745], [1.994, 8.146, 9.697], [7.62, 7.162, 7.697], [9.89, 1.242, 5.156], [4.726, 0.668, 8.482], [6.336, 9.73, 12.668], [3.372, 1.504, 12.218], [8.622, 8.436, 7.694], [0.16, 0.102, 10.528], [6.94, 7.355, 9.204], [3.881, 1.21, 9.684], [3.777, 4.255, 16.204], [9.582, 4.357, 8.938], [0.354, 4.46, 6.707], [0.393, 9.22, 11.396], [4.675, 0.869, 5.222], [4.265, 4.461, 6.391], [9.314, 0.847, 11.028], [3.661, 10.243, 5.827], [2.94, 5.767, 9.55], [8.454, 5.859, 7.113], [8.386, 5.195, 11.157], [5.608, 1.663, 7.559], [6.558, 4.652, 15.357], [6.298, 7.531, 6.81], [2.881, 5.204, 19.181], [6.812, 1.535, 23.548], [6.746, 1.541, 20.047], [5.374, 1.534, 22.022], [7.369, 3.092, 16.377], [10.629, 5.029, 22.018], [6.486, 10.283, 21.735], [9.256, 5.028, 23.486], [3.96, 6.789, 21.543], [10.624, 1.533, 22.019], [8.308, 6.782, 14.826], [5.371, 8.535, 22.028], [3.958, 10.287, 21.54], [7.959, 10.282, 23.12], [9.218, 3.274, 21.535], [1.697, 6.901, 19.557], [7.962, 6.781, 23.12], [7.962, 3.278, 23.118], [5.397, 6.506, 17.778], [0.459, 8.443, 19.99], [4.0, 8.539, 23.5], [9.815, 5.024, 18.143], [4.122, 1.756, 14.657], [9.212, 6.784, 21.536], [4.701, 8.599, 17.893], [7.226, 3.427, 19.652], [1.56, 8.534, 23.547], [8.655, 0.123, 18.267], [2.709, 6.784, 23.125], [6.689, 6.742, 15.918], [6.495, 3.282, 21.727], [0.501, 5.017, 19.91], [1.902, 1.54, 16.644], [1.92, 3.377, 19.626], [1.245, 3.281, 21.727], [6.817, 5.03, 23.548], [10.458, 1.48, 17.978], [8.772, 3.203, 14.873], [5.726, 8.409, 19.793], [2.711, 3.281, 23.121], [5.382, 10.478, 18.312], [7.994, 6.119, 17.498], [1.238, 6.783, 21.734], [3.009, 7.971, 18.642], [1.236, 10.284, 21.734], [7.011, 6.653, 19.286], [2.707, 10.285, 23.124], [9.252, 8.533, 23.49], [5.746, 4.937, 19.883], [7.009, 10.158, 19.468], [4.002, 1.534, 23.496], [3.967, 3.28, 21.539], [4.427, 4.616, 18.077], [6.487, 6.784, 21.736], [1.565, 5.031, 23.547], [10.623, 8.534, 22.02], [5.378, 5.031, 22.023], [8.166, 8.323, 19.367], [9.771, 8.752, 16.245], [0.559, 1.791, 19.858], [9.208, 10.284, 21.533], [3.546, 2.78, 18.625], [8.696, 3.066, 18.01], [6.812, 8.533, 23.55], [6.569, 8.574, 16.761], [6.083, 3.383, 17.925], [1.559, 1.537, 23.549], [8.323, 5.122, 19.704], [9.858, 8.771, 18.342], [0.803, 3.46, 17.906], [4.005, 5.032, 23.492], [9.252, 1.528, 23.493], [4.21, 1.352, 16.87], [9.798, 1.064, 15.927], [1.655, 3.627, 15.676], [1.727, 7.821, 15.157], [4.613, 4.719, 14.043], [0.69, 2.448, 14.105], [7.903, 10.056, 15.718], [3.725, 9.515, 16.311], [8.358, 4.992, 13.584], [2.403, 4.823, 13.496], [10.392, 6.91, 15.398], [10.447, 5.808, 13.596], [3.512, 8.384, 14.568], [0.743, 10.17, 17.999], [6.622, 1.384, 16.027], [6.322, 3.627, 9.968], [1.272, 10.001, 15.832], [6.302, 4.716, 12.555], [10.434, 5.07, 16.188], [4.904, 6.835, 14.765]]}, "notes_on_the_results": {"known_limit": "Where our DFT code holds a lanthanide's 4f shell in the core, it uses pslibrary's PAW files with an added f projector. That projector was set by agreement with VASP, so a repeat in VASP isn't wholly independent. "}, "run_times": ["melt and quench of 2 cells with the learned potential PET-MAD, 64 runs (164 atoms): 1,965 to 4,419 s each on 4 vCPUs (AMD EPYC, Intel Xeon).", "r²SCAN relaxation in our DFT code, 128 runs (164 atoms): 109 to 863 s each on 16 vCPUs (AMD EPYC, Intel Xeon).", "HSE06 single point in our DFT code, 4 runs (164 atoms): 542 to 845 s each on 16 vCPUs (AMD EPYC, Intel Xeon)."]}